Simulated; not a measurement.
{"formula": "Ti2C", "space_group": "Pbcn", "property": "orbital make-up of the electronic states", "method": {"name": "r²SCAN, with Löwdin's projections of the states", "program": "our DFT code", "known_error": "In our tests on 61 crystals, our DFT code and VASP agreed within 0.05 eV on a centre and 1 point on a share nine times in ten, but another choice of orbitals often changes a share by 10 to 60% of itself, and typically moves a centre by 0.1 eV, or by 0.3 for an early metal's d and 0.7 for a metal's p."}, "notes": ["Our DFT code projects the states on free atoms' orbitals, made orthogonal by Löwdin's method, and our own script averages over energy, so counts and shares are approximate.", "A shell's centre is the mean energy of the middle 80% of its filled states, over all its element's atoms, and its marks are the means around their 10% and 90% points. Its count includes its share of the bonds, so a formally empty shell has one too.", "Energies are from the Fermi level, and states are counted down to −17 eV. A shell may have gaps between its marks, so its centre is a mean and needn't be a level. Weight in a distant band can pull a mark far out, and the centre too.", "Densities of states are of both spins, and are converged to about 5%, except beside narrow peaks and in dips. Those at the Fermi level are averaged over about 0.1 eV, so beside a steep edge they take in its tail.", "The rest of the states lies in shells that aren't named, such as most elements' outer s, or in no orbital, as between the atoms. Most metals' empty p shells aren't projected on, so their neighbours' counts and shares take in part of that weight."], "caution": "The crystal's structure or ground state is in some doubt; see the notes after the results.", "values": {"filled_shells": {"Ti 3d": {"electrons_per_atom": 2.8, "centre_eV": -1.88, "lower_mark_eV": -5.7, "upper_mark_eV": -0.3}, "C 2p": {"electrons_per_atom": 3.4, "centre_eV": -3.4, "lower_mark_eV": -4.7, "upper_mark_eV": -2.2}}, "states_at_the_fermi_level_per_eV_per_atom": 0.64, "mean_states_per_eV_per_atom_in_ranges_from_the_fermi_level": {"−1.5 to 0 eV": 0.81, "−0.3 to 0 eV": 0.67, "0 to 0.3 eV": 0.71, "0 to 1.5 eV": 0.67}, "shares_at_the_fermi_level_percent": {"Ti 3d": 88, "C 2p": 4, "the rest": 7}, "states_at_the_fermi_level_per_eV_per_atom_of_its_element": {"Ti 3d": 0.84, "C 2p": 0.081}}, "structure": {"cell": {"a": 4.938, "b": 5.945, "c": 5.324}, "sites": [["Ti", "8d", 0.2375, 0.1227, 0.0826], ["C", "4c", 0, 0.8663, 0.25]], "relaxed_in": "r²SCAN", "starting_structure": "a calculated one from the Alexandria database"}, "ground_state": {"method": "r²SCAN", "program": "our DFT code", "energy_above_hull_meV_per_atom": 67, "magnetic_order": "none"}, "notes_on_the_results": {"notes": ["Within 1.5 eV of the Fermi level the density of states, per eV and atom and averaged over about 0.1 eV, is highest (1.07) at −1.10 eV. It stays above half of that from −1.43 to +0.78 eV. Within 1.5 eV of the Fermi level it is lowest (0.35) at +0.95 eV.", "The remaining notes are on the crystal's structure and ground state.", "Another structure of this formula, one from the Materials Project in space group Fd-3m, lies 62 meV per atom below the crystal."]}, "run_times": {"this_property": ["Our DFT code, r²SCAN single point with density of states (12 atoms, 294 k-points, 1,859-point k-mesh for the density of states): 20 s on 16 vCPUs (AMD EPYC)."]}}